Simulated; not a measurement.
{"formula": "LiBa3Ir2O9", "space_group": "P6_3/mmc", "property": "band gap", "method": {"name": "HSE06, without phonons or spin–orbit coupling", "program": "dft", "known_error": "In our one test on a magnet of a 4d or 5d metal HSE06's gap was about 2 eV wider than the measured one, and in 44 magnetic insulators of 3d metals it missed by 0.7 eV on average."}, "notes": ["Whether the gap is direct is judged in the zone of the magnetic cell, which is twice as large as the crystal's primitive cell and folds its bands.", "HSE06 with spin–orbit coupling isn't set up here for magnets.", "Spin–orbit coupling, which is left out, may change this gap.", "An atomic sphere holds only a third to three quarters of a 4d or 5d ion's spin.", "The remaining notes are on the crystal's structure and ground state.", "The magnetic orders were compared without spin–orbit coupling, which is strong on Ir, and can change which is lowest.", "r²SCAN can choose the wrong magnetic order, or give one to a crystal that really has none."], "caution": "Some of these results are doubtful; see the notes after them.", "values": {"band_gap_eV": 0.31, "gap_type": "indirect", "least_direct_gap_eV": 0.5, "band_gap_with_spin_orbit_eV": null, "sizes_of_the_largest_moments_within_atomic_spheres_μB": {"Ir": 0.9, "O": 0.3}}, "structure": {"cell": {"a": 5.795, "c": 14.269}, "sites": [["Li", "2a", 0, 0, 0], ["Ba", "2b", 0, 0, 0.25], ["Ba", "4f", "1/3", "2/3", 0.086], ["Ir", "4f", "1/3", "2/3", 0.6533], ["O", "6h", 0.5168, 0.0336, 0.25], ["O", "12k", 0.1735, 0.347, 0.5837]], "relaxed_in": "r²SCAN", "starting_structure": "a measured one from the Crystallography Open Database"}, "ground_state": {"method": "r²SCAN", "program": "dft", "energy_above_hull_meV_per_atom": 0, "band_gap_eV": 0.1, "band_gap_with_spin_orbit_eV": 0.0, "magnetic_order": "antiferromagnetic", "kind_of_order_is_decided_in_this_method": false}, "notes_on_the_results": {"notes": ["HSE06 can hold up moments and open a false gap in a compound of a 4d or 5d metal that is really a metal, as many ruthenates and molybdates are.", "The remaining notes are on the crystal's structure and ground state.", "The magnetic order is undecided, since the states that were compared may fill their orbitals differently.", "In its magnetic order, a distortion strains the crystal by up to 0.5% and shifts atoms by up to 0.07 Å, which is averaged out in the structure that is given."]}, "run_times": {"this_property": ["HSE06 single point with band energies, 3 runs (60 atoms, 8 k-points, spin-polarised): from 80 s (bands at 5 k-points) to 96 s (bands at 4 k-points) on 32 vCPUs (AMD EPYC), summing to 4.4 min.", "PBEsol+U single point, 6 runs (60 atoms, 4 k-points, spin-polarised): 20 to 31 s each on 4 vCPUs (AMD EPYC), summing to 2.6 min.", "PBEsol+U search for the lowest filling of the orbitals (60 atoms, 4 k-points, spin-polarised, light settings): 3.5 min on 16 vCPUs (AMD EPYC).", "Together these used 3.4 vCPU-hours."]}}